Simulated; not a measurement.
{"formula": "KMoH2Cl8", "space_group": "P-1", "property": "a calculation that gave no result", "of": {"calculation": "magnetocrystalline anisotropy", "settings": {"functional": "r2SCAN", "self-consistent": false}}, "method": {"name": "magnetocrystalline anisotropy, for the crystal as relaxed in r²SCAN+U+rVV10 (U = 2.7 eV on Mo)", "program": "dft"}, "notes": ["The remaining notes are on the crystal's structure and ground state.", "r²SCAN+U+rVV10 can choose the wrong magnetic order, or give one to a crystal that really has none."], "caution": "The crystal's structure or ground state is in some doubt; see the notes after the results.", "structure": {"cell": {"a": 6.147, "b": 6.844, "c": 7.71, "alpha": 72.32, "beta": 83.74, "gamma": 88.23}, "sites": [["K", "1a", 0, 0, 0], ["Mo", "1g", 0, 0.5, 0.5], ["H", "2i", 0.3415, 0.2827, 0.1894], ["Cl", "2i", 0.195, 0.5702, 0.2011], ["Cl", "2i", 0.1632, 0.1733, 0.5856], ["Cl", "2i", 0.2829, 0.6341, 0.5966], ["Cl", "2i", 0.4116, 0.1129, 0.1581]], "relaxed_in": "r²SCAN+U+rVV10 (U = 2.7 eV on Mo)", "starting_structure": "a calculated one from the Alexandria database"}, "ground_state": {"method": "r²SCAN+U+rVV10", "program": "dft", "energy_above_hull_meV_per_atom": 31, "magnetic_order": "ferromagnetic", "kind_of_order_is_decided_in_this_method": false}, "notes_on_the_results": {"notes": ["The anisotropy is not settled, since second variation couldn't be solved, and self-consistent runs alone aren't made for an order of so low a symmetry. The finest k-mesh has 48 points, with a smearing of 0.05 eV.", "The remaining notes are on the crystal's structure and ground state.", "Started from a learned potential's guess instead, DFT relaxes the crystal into another form, with space group P-1 and 23.51 Å³ per atom, which is 15 meV per atom lower, and which the energy above the hull doesn't count.", "The magnetic order is undecided, since the lowest states are too close to rank with confidence.", "The gap depends on the order: in r²SCAN+U+rVV10 and on the same k-points, another state, with opposed spins and no net moment, has a gap that is 0.07 eV wider.", "The gap in r²SCAN+U+rVV10 may be too narrow, but a U on Mo or W can also open a gap in a crystal that is really a metal."]}, "run_times": {"this_calculation": ["r²SCAN single point with force-theorem magnetic anisotropy, stopped by an error (12 atoms, 36 k-points, spin-polarised): 46 s on 16 vCPUs (Intel Xeon).", "r²SCAN single point (12 atoms, 36 k-points, spin-polarised): 48 s on 4 vCPUs (Intel Xeon).", "r²SCAN single point (12 atoms, 48 k-points, spin-polarised): 17 s on 16 vCPUs (Intel Xeon).", "pymatgen, Ewald sums of magnetic dipoles: 1 s on 4 vCPUs (Intel Xeon).", "Together these used 20 vCPU-minutes."]}}